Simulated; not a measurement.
{"formula": "V4Mn2Zn3C3", "space_group": "C2/c", "property": "orbital make-up of the electronic states", "method": {"name": "r²SCAN, with Löwdin's projections of the states", "program": "our DFT code", "known_error": "In our tests on 61 crystals, our DFT code and VASP agreed within 0.05 eV on a centre and 1 point on a share nine times in ten, but another choice of orbitals often changes a share by 10 to 60% of itself, and typically moves a centre by 0.1 eV, or by 0.3 for an early metal's d and 0.7 for a metal's p."}, "notes": ["Our DFT code projects the states on free atoms' orbitals, made orthogonal by Löwdin's method, and our own script averages over energy, so counts and shares are approximate.", "A shell's centre is the mean energy of the middle 80% of its filled states, over all its element's atoms, and its marks are the means around their 10% and 90% points. Its count includes its share of the bonds, so a formally empty shell has one too.", "In our tests against measurement (in arXiv:1505.05245 and arXiv:2007.11150), r²SCAN put the d states of Zn and Cd 1.6 to 3.2 eV too high.", "Energies are from the Fermi level, and states are counted down to −12 eV, or −17 for V 3d, Zn 3d and C 2p. A shell may have gaps between its marks, so its centre is a mean and needn't be a level. Weight in a distant band can pull a mark far out, and the centre too.", "Densities of states are of both spins, and are converged to about 5%, except beside narrow peaks and in dips. Those at the Fermi level are averaged over about 0.1 eV, so beside a steep edge they take in its tail.", "The rest of the states lies in shells that aren't named, such as most elements' outer s, or in no orbital, as between the atoms. Most metals' empty p shells aren't projected on, so their neighbours' counts and shares take in part of that weight.", "The remaining notes are on the crystal's structure and ground state.", "r²SCAN can give a metal moments that are too large, or that the real one lacks, and can choose the wrong order."], "caution": "The crystal's structure or ground state is in some doubt; see the notes after the results.", "values": {"filled_shells": {"V 3d": {"electrons_per_atom": 4.0, "centre_eV": -2.41, "lower_mark_eV": -6.5, "upper_mark_eV": -0.4}, "Mn 3d": {"electrons_per_atom": 5.7, "centre_eV": -2.66, "lower_mark_eV": -5.3, "upper_mark_eV": -0.7}, "Zn 3d": {"electrons_per_atom": 10.0, "centre_eV": -7.05, "lower_mark_eV": -7.4, "upper_mark_eV": -6.7}, "C 2p": {"electrons_per_atom": 3.4, "centre_eV": -4.6, "lower_mark_eV": -6.3, "upper_mark_eV": -2.5}}, "states_at_the_fermi_level_per_eV_per_atom": 0.52, "mean_states_per_eV_per_atom_in_ranges_from_the_fermi_level": {"−1.5 to 0 eV": 0.67, "−0.3 to 0 eV": 0.59, "0 to 0.3 eV": 0.35, "0 to 1.5 eV": 0.6}, "shares_at_the_fermi_level_percent": {"V 3d": 63, "Mn 3d": 21, "C 2p": 3, "Zn 3d": 1, "the rest": 12}, "states_at_the_fermi_level_per_eV_per_atom_of_its_element": {"V 3d": 0.98, "Mn 3d": 0.67, "Zn 3d": 0.018, "C 2p": 0.057}}, "structure": {"cell": {"a": 8.677, "b": 4.991, "c": 13.304, "beta": 102.59}, "sites": [["V", "8f", 0.1114, 0.0879, 0.0838], ["V", "8f", 0.224, 0.0814, 0.4162], ["Mn", "8f", 0.0528, 0.4175, 0.9128], ["Zn", "4e", 0, 0.9126, 0.25], ["Zn", "8f", 0.1639, 0.4197, 0.2506], ["C", "4c", 0.25, 0.25, 0], ["C", "8f", 0.0845, 0.2466, 0.5001]], "relaxed_in": "r²SCAN", "starting_structure": "a calculated one from the Open Quantum Materials Database"}, "ground_state": {"method": "r²SCAN", "program": "our DFT code", "energy_above_hull_meV_per_atom": 120, "magnetic_order": "ferromagnetic", "kind_of_order_is_decided_in_this_method": false}, "notes_on_the_results": {"notes": ["Within 1.5 eV of the Fermi level the density of states, per eV and atom and averaged over about 0.1 eV, is highest (0.93) at the upper end of that range. Within 1.5 eV of the Fermi level it is lowest (0.30) at +0.20 eV.", "The remaining notes are on the crystal's structure and ground state.", "The magnetic order is undecided, since the lowest states are too close to rank with confidence."]}, "run_times": {"this_property": ["Our DFT code, r²SCAN single point with density of states (24 atoms, 9×9×9 k-mesh, 16×16×16 k-mesh for the density of states, spin-polarised): 18 min on 16 vCPUs (Intel Xeon)."]}}